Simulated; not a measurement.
{"formula": "LiHgInF6", "space_group": "P4_2nm", "property": "spin–orbit splittings at the band edges", "method": {"name": "r²SCAN with spin–orbit coupling", "program": "dft", "known_error": "In our tests on 11 semiconductors with no atom heavier than tellurium, r²SCAN's split-off energies were typically 5% under the measured ones (in Carrier and Wei, arXiv:cond-mat/0403409), while its gaps are usually too narrow, and its spin splittings have had only one test against measurement (Sakano et al., arXiv:1205.3005)."}, "notes": ["The bands, and so the gap, were made self-consistent with spin–orbit coupling, with no atom moved.", "The remaining notes are on the crystal's structure and ground state.", "The gap of a halide in r²SCAN is typically 25 to 35% too narrow, by our tests.", "With spin–orbit coupling a gap in r²SCAN is usually too narrow, so it needn't be nearer the real one than the gap without."], "values": {"r²SCAN_gap_without_the_coupling_eV": 3.0, "r²SCAN_gap_with_the_coupling_eV": 2.88, "valence_top_at": "R", "conduction_bottom_at": "Γ", "valence_spin_splitting_meV": 0, "valence_spin_splitting_coefficient_α_eV_Å": "under 0.05", "conduction_spin_splitting_meV": 0, "conduction_spin_splitting_coefficient_α_eV_Å": "under 0.05"}, "structure": {"cell": {"a": 4.957, "c": 10.029}, "sites": [["Li", "2a", 0, 0, 0], ["Hg", "2a", 0, 0, 0.3302], ["In", "2a", 0, 0, 0.6624], ["F", "4c", 0.1798, 0.1798, 0.8291], ["F", "4c", 0.2037, 0.2037, 0.149], ["F", "4c", 0.2066, 0.2066, 0.5128]], "relaxed_in": "r²SCAN", "starting_structure": "a calculated one from the Alexandria database"}, "ground_state": {"method": "r²SCAN", "program": "dft", "energy_above_hull_meV_per_atom": 40, "magnetic_order": "none"}, "notes_on_the_results": {"notes": ["Without the coupling, neither edge is a threefold level that lies clear of the other bands, so no split-off energy is given.", "Spins at the valence edge: the band's two branches lie within 1 meV of each other. Near R they have no splitting that is linear in k, or one with a coefficient under 0.05 eV Å. The fit gives about 0.026, which is too small to be resolved here.", "Spins at the conduction edge: the band's two branches lie within 1 meV of each other. Near Γ they have no splitting that is linear in k, or one with a coefficient under 0.05 eV Å. The fit gives about 0.006, which is too small to be resolved here."]}, "run_times": {"this_property": ["r²SCAN+SOC single point with band energies (18 atoms, 75 k-points, with a search for the band edges over many further k-points): 59 s on 16 vCPUs (Intel Xeon)."]}}